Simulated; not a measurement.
{"formula": "Ca8Ga2Al", "space_group": "Immm", "property": "magnetic ground state among collinear orders", "method": {"name": "r²SCAN", "program": "dft", "known_error": "On metals with no moment on V to Ni or in an f shell in our tests, it told rightly whether a magnet has a net moment or is an antiferromagnet in 4 of 7, gave moments to 7 of 18 that have no magnetic order, and made weak magnets' moments several times too large. Its competing phases and elements may have used any of our builds. Put on one zero, their energies agreed within 0.13 meV per atom in nine of ten, but about one magnetic run in fifty ended in another state."}, "notes": ["The moments are spins alone, and a site's is that within a sphere whose radius is about 0.4 of its atom's shortest bond.", "A label such as Ca1 counts that element's sites, in the structure's order.", "The polarisation is averaged over about 0.1 eV."], "caution": "Some of these results are doubtful; see the notes after them.", "structure": {"cell": {"a": 5.198, "b": 8.184, "c": 15.77}, "sites": [["Ca", "4g", 0, 0.3014, 0], ["Ca", "4i", 0, 0, 0.1501], ["Ca", "8l", 0, 0.2196, 0.3405], ["Ga", "4j", 0.5, 0, 0.3124], ["Al", "2b", 0, 0.5, 0.5]], "relaxed_in": "r²SCAN", "starting_structure": "a calculated one from the Alexandria database"}, "values": {"magnetic_order": "ferromagnetic", "kind_of_order_is_decided_in_this_method": false, "net_moment_μB_per_formula_unit": 0.55, "magnetisation_T": 0.019, "site_moments_μB": {"Ca1": 0.03}, "spin_polarisation_at_fermi_level_percent": 36, "list_of_orders": [{"order": "parallel spins", "energy_meV_per_magnetic_atom": 0}, {"order": "no moments", "energy_meV_per_magnetic_atom": 4.0}]}, "ground_state": {"method": "r²SCAN", "program": "dft", "energy_above_hull_meV_per_atom": 74}, "notes_on_the_results": {"notes": ["By their coarse meshes of k-points, the list's energies can be several meV off.", "Another structure of this formula, one from Alexandria in space group C2/m, lies 67 meV per atom below the crystal.", "The magnetic order is undecided, since the lowest states are too close to rank with confidence. One of them has no moments, and the values are for another. DFT often gives a metal weak moments that the real one lacks, so this one's may not be real.", "No state is clearly lower than this one, of those found from seven collinear starts. The list's distances and energies, per Ca or Ga atom, are from rougher runs with fewer k-points, on the structure relaxed from parallel spins. With the full k-points, and relaxed only where that promised a gain, the best other state lies 3.5 meV per Ca or Ga atom higher. One rougher run, whose opposed spins are slight within the atomic spheres, ended 0.3 meV per Ca or Ga atom below parallel spins, and isn't counted among the other states."]}}